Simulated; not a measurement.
{"property": "adsorption energy", "adsorbate": "Hhfac", "adsorbate_name": "hexafluoroacetylacetone (enol)", "adsorbate_formula": "C5H2F6O2", "surface": "bare β-Mo₂N(001)", "series": ["Adsorption of the β-diketones on bare β-Mo₂N(001), changing the end groups", "Adsorption of Hhfac on the bare (100) faces of cubic nitrides and carbides, changing the compound"], "definition": "The energy of the slab with one adsorbate, less those of the relaxed clean slab and the free adsorbate, so that a negative one means binding. It has no zero-point, thermal or spin–orbit term.", "method": "Plane-wave PAW DFT, with a dipole correction and Gaussian smearing of 0.2 eV, extrapolated to none. r²SCAN+rVV10 relaxed the slabs at a cutoff of 570 eV with a shifted 2×2 mesh, and their energies are single points with a Γ-centred 3×3 mesh. rev-vdW-DF2 and vdW-DF2 each relaxed the lowest structure and its references again, with no search of its own (so a looser form may be lower in it) and with the slab scaled to its own lattice, at 510 eV (570 for vdW-DF2). The free adsorbate is in a box, at Γ with 0.01 eV of smearing, relaxed from a conformer that the learned potential OrbMol chose. The DFT code's cutoffs are the middle of a smooth edge, and its single points have its search for lower electronic states. The slab's runs have no spin, though r²SCAN+rVV10 would lower the clean one's free energy at this smearing by 0.04 eV by making it magnetic, which is probably an artefact.", "slab": "The slab was cut from the bulk crystal, with 4 atomic layers. The lowest 2 are held at the bulk's places. The best arrangements from annealing with the learned potential PET-MAD-S were at most 0.01 eV lower in DFT. Its cell has 64 Mo and 32 N, and one adsorbate on one side, which is 0.69 per nm².", "search": "The learned potential PET-MAD with D3 and another learned potential proposed poses from 240 starts and 48 further moves. DFT took a few steps in 10 trials, and went on to relax 2. The search was for the whole molecule, and didn't look for its reactions, whose products may lie much lower. Starts were put in contact, so a barrier may lie between the gas and a structure here.", "known_errors": "Against 5 measured energies of small molecules on RuO₂, IrO₂ and TiN, r²SCAN+rVV10 failed our check. It missed them by 0.47 eV on average (41% of their mean), mostly binding too strongly. The other methods' errors in the energies were 31% in rev-vdW-DF2, 17% in vdW-DF2 and 36% in RPBE. None of those adsorbates had F. Against the RPA on its own structures, on Cu, Ru, Mo and TiN, r²SCAN+rVV10 bound molecules more strongly by 0.42 eV on average (44%, in 38 cases), and atoms and radicals by 0.45 eV (12%, in 17). rev-vdW-DF2 did so by 21% and 13%. In 70 random cases, two searches that were at least as thorough as this one differed by over 0.05 eV in five (by up to 1.2 eV, or about 50%), and in a sixth only one of them found a minimum with the molecule whole. So a lower structure is missed in a few per cent or more. In 25 cases, 1.3 to 2 times the area moved the energy by 0.02 eV on average (1%), and 0.19 at most. On ten metallic faces two more held layers moved CO's and O's energies by 0.06 eV on average (2%), and by 0.13 at most.", "notes": ["The energies here count from a higher, metastable form."], "adsorption_energy_eV": {"r²SCAN+rVV10": -4.15, "rev-vdW-DF2": -3.53, "vdW-DF2": -2.71}, "agreement": "The 3 functionals agree on the sign. They span 1.44 eV, or 35% of r²SCAN+rVV10's value.", "log10_of_the_desorption_rate_per_s": {"about": "Only an estimate, which takes the binding energy for the barrier. Its prefactor of 1e16 per second is assumed, and could be off by two or three powers of ten. Each 0.1 eV of error in the energy is about another, and r²SCAN+rVV10 mostly binds too strongly, so the true rate is probably higher, and may lie outside the range. A reaction may come first.", "150 °C": {"r²SCAN+rVV10": -33, "range_over_the_functionals": [-33, -16]}, "300 °C": {"r²SCAN+rVV10": -20, "range_over_the_functionals": [-20, -8]}}, "in_r²SCAN+rVV10": {"geometry": {"about": "A bond here is a distance within 0.4 Å of the sum of two covalent radii, or 0.3 Å with H.", "binding": "2 of its O are each bonded to 1 Mo of the surface; 3 of its C are each bonded to 1 Mo of the surface.", "bonds_to_the_surface": {"adsorbate O (which had bonds to 1 C) to surface Mo (which had 2 N among its neighbours)": {"ang": [2.08], "bond_index_ICOBI": [0.49]}, "adsorbate C (which had bonds to 2 C and 1 O) to surface Mo (which had 2 N among its neighbours)": {"ang": [2.24], "bond_index_ICOBI": [0.54]}, "adsorbate C (which had bonds to 2 C and 1 O) to surface Mo (which had 3 N among its neighbours)": {"ang": [2.29], "bond_index_ICOBI": [0.42]}, "adsorbate O (which had bonds to 1 C and 1 H) to surface Mo (which had 3 N among its neighbours)": {"ang": [2.23], "bond_index_ICOBI": [0.32]}, "adsorbate C (which had bonds to 2 C and 1 H) to surface Mo (which had 3 N among its neighbours)": {"ang": [2.46], "bond_index_ICOBI": [0.34]}}, "height_of_its_lowest_O_over_the_outermost_Mo_and_N_ang": 1.81, "its_most_changed_bonds_free_and_adsorbed_ang": {"C–O": [[1.307, 1.469], [1.233, 1.387]], "C–C": [[1.363, 1.482], [1.541, 1.51], [1.428, 1.447], [1.518, 1.506]], "C–F": [[1.345, 1.399], [1.338, 1.367], [1.324, 1.336], [1.337, 1.347]]}, "largest_move_in_the_slab_but_for_H_ang": {"N": 0.48}, "shortest_distance_to_its_periodic_images_ang": 4.81}, "parts_of_the_energy_eV": {"straining_the_slab": 0.71, "straining_the_adsorbate": 3.15, "between_its_periodic_images_without_the_slab": 0.0, "joining_the_two_in_those_shapes": -8.01}, "rVV10's_term_within_the_whole_eV": -0.84, "bader_charges_e": {"net_on_the_adsorbate's_atoms": -1.56, "at_its_closest_bonds_before_and_after": {"adsorbate O (which had bonds to 1 C)": [-1.15, -1.14], "surface Mo (which had 2 N among its neighbours)": [0.62, 1.01], "adsorbate C (which had bonds to 2 C and 1 O)": [0.7, 0.25], "adsorbate O (which had bonds to 1 C and 1 H)": [-1.16, -1.14]}}, "dipole_of_the_free_adsorbate_debye": 0.79, "work_function_clean_and_covered_eV": [3.79, 4.35], "d_band_centre_of_the_clean_site_from_the_fermi_level_eV": {"Mo": -0.34}, "other_relaxed_structures": [{"binding": "2 of its O are each bonded to 1 Mo of the surface; 2 of its C are each bonded to 1 Mo of the surface; 1 of its C is bonded to 2 Mo of the surface.", "closest_bonds": ["adsorbate O (which had bonds to 1 C) to surface Mo (which had 3 N among its neighbours), 2.05 Å", "adsorbate C (which had bonds to 2 C and 1 O) to surface Mo (which had 3 N among its neighbours), 2.25 Å"], "energy_from_the_same_zero_eV": -4.13}], "structure": {"about": "In Å, from the slab's nearest atom, with z along the outward normal.", "cell_ang": [[12.014, 0.0, 0.0], [0.0, 12.014, 0.0], [0.0, 0.0, 27.0]], "adsorbate": ["O 0.14 -0.50 2.02", "C 0.06 -1.88 2.11", "C 1.26 -2.68 2.22", "C 2.63 -2.15 2.08", "O 2.72 -0.69 2.17", "C 3.60 -2.69 3.10", "F 3.53 -4.03 3.19", "F 3.39 -2.21 4.34", "F 4.89 -2.38 2.80", "C -1.09 -2.30 2.99", "F -1.07 -3.61 3.31", "F -1.15 -1.61 4.13", "F -2.34 -2.09 2.40", "H 1.18 -3.61 2.77", "H 1.78 -0.39 2.34"], "nearest_atoms_of_the_slab": ["Mo 0.00 0.00 0.00", "Mo 3.12 0.09 0.11", "Mo 2.97 -2.89 -0.02", "Mo 0.01 -3.01 0.12", "N 1.52 -1.38 -0.10", "Mo -2.97 -2.89 0.01", "Mo 6.00 -2.91 0.08", "N 4.53 -4.43 0.35", "N -4.49 -1.41 0.37", "N -1.50 -4.47 0.41", "N -1.51 1.61 0.37", "Mo -3.00 0.13 0.06", "N 4.57 1.62 0.42", "Mo 3.03 -5.92 0.06", "Mo 0.03 -5.95 -0.01"]}}, "as_the_other_functionals_relaxed_it": {"rev-vdW-DF2": {"lattice_longer_by_percent": 0.3, "bond_from_its_O_to_Mo_ang": 2.09}, "vdW-DF2": {"lattice_longer_by_percent": 2.9, "bond_from_its_O_to_Mo_ang": 2.13}}, "orbital_levels_from_the_vacuum_eV": {"about": "An empty level within 1.2 eV of the vacuum is left out.", "r²SCAN+rVV10": {"free_adsorbate": {"highest_filled": -7.6, "lowest_empty": -3.84}}}, "runs_below": "They are those on the slab with its adsorbate, and any that ran out of memory. The references' had like inputs, and are left out with their warnings. The first steps were stopped after six on purpose, which the DFT code can call a failure.", "run_times": ["relaxations with a learned potential, and not DFT (111 atoms): 43 s on one shared H100.", "search for poses with the learned potential PET-MAD-S 1.6.0 and D3 (111 atoms): 934 s on 16 vCPUs (Intel Xeon).", "r²SCAN+rVV10 first steps from several poses in the DFT code, 3 runs (111 atoms): 2,934 to 5,520 s each on 8 vCPUs (Intel Xeon).", "r²SCAN+rVV10 relaxation, 2 runs (111 atoms): 1,033 to 1,334 s each on 8 vCPUs (Intel Xeon).", "r²SCAN+rVV10 single point, 3 runs (111 atoms): 371 to 2,464 s each on 16 vCPUs (AMD EPYC, Intel Xeon).", "rev-vdW-DF2 relaxation (111 atoms): 318 s on 8 vCPUs (AMD EPYC).", "rev-vdW-DF2 single point (111 atoms): 252 s on 16 vCPUs (Intel Xeon).", "vdW-DF2 relaxation (111 atoms): 634 s on 8 vCPUs (AMD EPYC).", "vdW-DF2 single point (111 atoms): 100 s on 16 vCPUs (AMD EPYC)."]}